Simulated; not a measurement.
{"formula": "LaAl4", "space_group": "I4/mmm", "property": "shifts of the vibrations at Γ with pressure", "method": {"name": "harmonic modes at Γ, from force constants by perturbation theory in r²SCAN, in cells with 2% less and more volume, with the shape and atoms relaxed", "program": "Our DFT code, with our own scripts for the modes and their slopes", "known_error": "In our only test on a metal, Sb, the slope was nearly twice the measured one, while in 14 insulators without moments, half of 62 measured slopes, all under 10 cm⁻¹ per GPa, were met within 0.4."}, "notes": ["A Grüneisen parameter is −d ln ν/d ln V, and a slope is that times the frequency over the bulk modulus, both at zero pressure and 0 K.", "In our tests, two codes' Grüneisen parameters differed by up to 0.15 for lines above 170 cm⁻¹, and mostly by up to 0.4 for those from 90 to 150, and none under 90 was compared. For a line near 90 cm⁻¹ that pressure softens fast, they were −5.9 and −4.4.", "In our tests on 20 non-magnetic metals in r²SCAN, 1.5 times the k-points along each axis changed the highest line's Grüneisen parameter by 3% or less in 18, and by 10 and 14% in the other two.", "The k-points can move a metal's low modes far: in our tests a denser mesh raised one by half in one metal, and made a large imaginary one real in another."], "caution": "Some of these results are doubtful; see the notes after them.", "values": {"highest_mode_slope_cm-1_per_GPa": 7.2, "highest_mode_gruneisen_parameter": 1.39, "least_gruneisen_parameter_of_modes_from_50_cm-1": 1.29, "modes": [{"frequency_cm-1": 112, "symmetry": "Eg", "allowed_in": "Raman", "gruneisen_parameter": 2.0, "slope_cm-1_per_GPa": 3.1, "kinetic_energy_and_motion": "Al 100%"}, {"frequency_cm-1": 115, "symmetry": "A2u", "allowed_in": "infrared", "gruneisen_parameter": 2.1, "slope_cm-1_per_GPa": 3.4, "kinetic_energy_and_motion": "Al 57%, La 43%"}, {"frequency_cm-1": 135, "symmetry": "Eu", "allowed_in": "infrared", "gruneisen_parameter": 2.3, "slope_cm-1_per_GPa": 4.3, "kinetic_energy_and_motion": "Al 57%, La 43%"}, {"frequency_cm-1": 254, "symmetry": "B1g", "allowed_in": "Raman", "gruneisen_parameter": 1.29, "slope_cm-1_per_GPa": 4.6, "kinetic_energy_and_motion": "Al 100%"}, {"frequency_cm-1": 305, "symmetry": "Eu", "allowed_in": "infrared", "gruneisen_parameter": 1.44, "slope_cm-1_per_GPa": 6.1, "kinetic_energy_and_motion": "Al 99%"}, {"frequency_cm-1": 321, "symmetry": "A2u", "allowed_in": "infrared", "gruneisen_parameter": 1.31, "slope_cm-1_per_GPa": 5.8, "kinetic_energy_and_motion": "Al 100%"}, {"frequency_cm-1": 323, "symmetry": "Eg", "allowed_in": "Raman", "gruneisen_parameter": 1.45, "slope_cm-1_per_GPa": 6.5, "kinetic_energy_and_motion": "Al 100%"}, {"frequency_cm-1": 374, "symmetry": "A1g", "allowed_in": "Raman", "gruneisen_parameter": 1.39, "slope_cm-1_per_GPa": 7.2, "kinetic_energy_and_motion": "Al 100%"}], "bulk_modulus_GPa": 72, "percent_change_of_axes_for_1_percent_of_volume": {"a": 0.39, "c": 0.22}}, "structure": {"cell": {"a": 4.366, "c": 11.133}, "sites": [["La", "2a", 0, 0, 0], ["Al", "4d", 0, 0.5, 0.25], ["Al", "4e", 0, 0, 0.3846]], "relaxed_in": "r²SCAN", "starting_structure": "a calculated one from the Materials Project"}, "ground_state": {"method": "r²SCAN", "program": "our DFT code", "energy_above_hull_meV_per_atom": 5, "magnetic_order": "none"}, "repeats": [{"of": "the vibrations' shifts with pressure", "report": ["The three cells' force constants were calculated again, by displacements in VASP with r²SCAN, which gives a Grüneisen parameter of 1.26 at 254 cm⁻¹ and 1.43 at 371 cm⁻¹. The strained cells and the bulk modulus are the first calculation's, and weren't repeated. The k-mesh is finer than the first calculation's, so a difference may come from the mesh as well as from the program."]}], "notes_on_the_results": {"notes": ["If it's really a metal, free electrons largely hide the infrared lines.", "A separate calculation of its harmonic spectrum, by frozen waves, found no imaginary mode at its own wavevectors."]}, "run_times": {"this_property": ["Our DFT code, r²SCAN relaxation in a fixed cell, 7 runs (5 atoms, 864 k-points): from 9 s to 12 s (both of those: 1 step) on 4 vCPUs, summing to 77 s.", "Our DFT code, r²SCAN DFPT Γ-point phonons with their ground state, 3 runs (5 atoms, 864 k-points): 39 to 58 s each on 16 vCPUs (AMD EPYC), summing to 2.5 min.", "Together these used 45 vCPU-minutes."]}}